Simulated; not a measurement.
{"formula": "NiIrSn2", "space_group": "P-3m1", "property": "plasma frequency and Fermi velocity", "method": {"name": "r²SCAN", "program": "The DFT code and BoltzTraP2 26.3.1", "known_error": "In our tests on 28 metals, its plasma frequencies missed the measured ones by 13% in the median and were mostly too high, most of all in the magnets Fe and FeSn, at 1.7 and 2.6 times the measured."}, "notes": ["BoltzTraP2 interpolated the bands from 375 irreducible k-points. The sums over the Fermi surface are at 300 K, without spin–orbit coupling. The plasma frequency is Drude's, unscreened. All electrons are taken to have one mean free path λ, which isn't calculated. Correlations that make electrons heavier are left out."], "caution": "The crystal's structure or ground state is in some doubt; see the notes after the results.", "values": {"plasma_frequency_eV": 6.65, "rms_fermi_velocity_1e5_m_per_s": 8.58, "resistivity_times_mean_free_path_1e-16_ohm_m2": 9.73, "lowest_plasma_frequency_eV": 5.09, "highest_plasma_frequency_eV": 7.31, "resistivity_times_mean_free_path_along_best_axis_1e-16_ohm_m2": 8.19, "resistivity_times_mean_free_path_along_worst_axis_1e-16_ohm_m2": 15.6}, "structure": {"cell": {"a": 3.993, "c": 5.304}, "sites": [["Ni", "1a", 0, 0, 0], ["Ir", "1b", 0, 0, 0.5], ["Sn", "2d", "1/3", "2/3", 0.2414]], "relaxed_in": "r²SCAN", "starting_structure": "a calculated one, made by putting other elements into a structure from the Materials Project or the Crystallography Open Database and relaxing it with the learned potential PET-OMat"}, "ground_state": {"method": "r²SCAN", "program": "dft", "energy_above_hull_meV_per_atom": 15, "magnetic_order": "none"}, "notes_on_the_results": {"notes": ["The plasma frequency is 7.31 eV in the ab plane and 5.09 along c, with a root mean square of 6.65. On their own k-mesh, these sums have 0.42 states per eV and atom at the Fermi level.", "The resistivity times λ is 8.19 × 10⁻¹⁶ Ω m² in the ab plane and 15.6 along c, with a harmonic mean of 9.73.", "The remaining notes are on the crystal's structure and ground state.", "The crystal lies 15 meV per atom above another structure of this formula, one built by analogy with a form of NiIrGe₂, in space group Pnnm."]}, "run_times": {"this_property": ["r²SCAN single point with band energies, 3 runs (4 atoms, 800 k-points): from 14 s (bands at 131 k-points) to 17 s (bands at 320 k-points) on 4 vCPUs (AMD EPYC), summing to 45 s.", "BoltzTraP2, band interpolation and Boltzmann transport, 2 runs (4 atoms, 4 bands): 10 s (131 irreducible k-points) and 10 s (375 irreducible k-points) on 4 vCPUs (AMD EPYC).", "Together these used 4.3 vCPU-minutes."]}}